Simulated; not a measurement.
{"formula": "K2Cu3(SeO3)4", "space_group": "P-1", "property": "magnetic ground state among collinear orders", "method": {"name": "r²SCAN", "program": "dft", "known_error": "On insulators without a U in our tests, it told rightly whether a magnet has a net moment or is an antiferromagnet in 124 of 135, missed measured ordered moments by 0.4 μB on average, and gave an order to 9 of 22 that really have none. Its competing phases and elements may have used one too. Put on one zero, their energies agreed within 0.13 meV per atom in nine of ten, but about one magnetic run in fifty ended in another state."}, "notes": ["The moments are spins alone, and a site's is that within a sphere whose radius is about 0.4 of its atom's shortest bond.", "A label such as Cu1 counts that element's sites, in the structure's order."], "caution": "Some of these results are doubtful; see the notes after them.", "values": {"magnetic_order": "antiferromagnetic", "kind_of_order_is_decided_in_this_method": true, "net_moment_μB_per_formula_unit": 0.0, "site_moments_μB": {"Cu1": [0.69, -0.69], "Cu2": [0.64, -0.64], "O1": [0.04, -0.04], "O2": [0.06, -0.06], "O3": [0.14, -0.14], "O4": [0.08, -0.08], "O6": [0.04, -0.04]}, "list_of_orders": [{"order": "the ground state's order (spins opposed in none of the Cu1–Cu2 pairs at 3.53 Å, all at 3.71 Å, none of the Cu2–Cu2 pairs at 5.33 Å, all at 5.87 Å and none at 5.90 Å)", "energy_meV_per_magnetic_atom": -10.0}, {"order": "spins opposed in none of the Cu1–Cu2 pairs at 3.53 Å, all at 3.71 Å, all of the Cu2–Cu2 pairs at 5.33 Å, none at 5.87 Å and all at 5.90 Å", "energy_meV_per_magnetic_atom": -10.0}, {"order": "spins opposed in none of the Cu1–Cu2 pairs at 3.53 Å, all at 3.71 Å, none of the Cu2–Cu2 pairs at 5.33 Å, none at 5.87 Å and all at 5.90 Å", "energy_meV_per_magnetic_atom": -9.9}, {"order": "spins opposed in all of the Cu1–Cu2 pairs at 3.53 Å, none at 3.71 Å, none of the Cu2–Cu2 pairs at 5.33 Å, none at 5.87 Å and all at 5.90 Å", "energy_meV_per_magnetic_atom": -3.0}, {"order": "parallel spins", "energy_meV_per_magnetic_atom": 0}]}, "structure": {"cell": {"a": 5.435, "b": 7.232, "c": 8.376, "alpha": 96.68, "beta": 108.44, "gamma": 92.81}, "sites": [["K", "2i", 0.1483, 0.5804, 0.2894], ["Cu", "1a", 0, 0, 0], ["Cu", "2i", 0.3971, 0.7424, 0.776], ["Se", "2i", 0.1983, 0.1352, 0.4186], ["Se", "2i", 0.427, 0.1885, 0.8728], ["O", "2i", 0.0508, 0.7245, 0.6101], ["O", "2i", 0.1148, 0.9707, 0.2421], ["O", "2i", 0.2714, 0.2128, 0.0308], ["O", "2i", 0.272, 0.7606, 0.9705], ["O", "2i", 0.3751, 0.3769, 0.7773], ["O", "2i", 0.4426, 0.2785, 0.3986]], "relaxed_in": "r²SCAN", "starting_structure": "a calculated one from the Materials Project"}, "ground_state": {"method": "r²SCAN", "program": "dft", "energy_above_hull_meV_per_atom": 0}, "notes_on_the_results": {"notes": ["By their coarse meshes of k-points, the list's energies can be several meV off.", "Spins are parallel out to 3.53 Å, and opposed in all of the Cu1–Cu2 pairs at 3.71 Å and in all of the Cu2–Cu2 pairs at 4.79 Å. The spins form alternating (−1 1 2) layers, 3.2 Å apart.", "This is the lowest state found from 18 collinear starts. The list's distances and energies, per Cu, are from rougher runs with fewer k-points, on the structure relaxed from parallel spins. With the full k-points, and relaxed only where that promised a gain, this state lies 10.0 meV per Cu below parallel spins. Relaxing this order promised next to no gain, so its structure is the one to which the parallel start relaxed. The list leaves out further states, from −9.9 up.", "Without a U, the gap in r²SCAN of a compound with moments on an open d shell can be several times too narrow."]}}